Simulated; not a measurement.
{"formula": "SrSn2Cl6·5H2O", "space_group": "C2/c", "property": "point defect", "of": {"defect": "Li on Sr's site"}, "method": {"name": "r²SCAN+rVV10 supercell at one k-point, searched from several starting structures in PBEsol, corrected for its size, and set against HSE06's band edges", "program": "VASP 6.6.1, with our DFT code for the band edges and the permittivity, and pydefect 0.10.1 for the correction", "known_error": "Twenty-four acceptors' levels were 0.26 eV from measured ones on average, and mostly too deep; formation energies were 0.5 eV off for Schottky and Frenkel pairs, nearly all in halides, and a like calculation of neutral oxygen vacancies was 0.8 eV off."}, "notes": ["Charges from +1 to −1 were calculated, in a supercell of 96 atoms whose images lie 10.6 Å apart. There, at one mean-value k-point, away from Γ, VASP relaxed nine defect structures with PBEsol, and then, with r²SCAN+rVV10, the best at each charge that the defect held. A relaxation stops, often at its first step in the second functional, once it is predicted to gain under 4 meV more in the first or 8 meV in the second, and that gain is counted. One that runs out of steps may have up to 50 meV left. The size correction (after Kumagai and Oba) uses a static permittivity of 9.8 to 15.2 by axis.", "Only the nearest neighbours are listed, so longer bonds may be left out.", "The remaining notes are on the crystal's structure and ground state.", "The gap in r²SCAN+rVV10 is typically 20 to 30% too narrow, by our tests."], "caution": "Some of these results are doubtful; see the notes after them.", "values": {"stable_charges": null, "transition_levels": null, "formation_energy_with_fermi_level_at_valence_band_top_eV": null, "formation_energy_with_fermi_level_in_mid_gap_eV": null}, "structure": {"cell": {"a": 14.737, "b": 11.898, "c": 8.95, "beta": 115.77}, "sites": [["Sr", "4e", 0, 0.0076, 0.25], ["Sn", "8f", 0.1331, 0.3954, 0.9806], ["O", "4e", 0, 0.218, 0.25], ["O", "8f", 0.0757, 0.0911, 0.5627], ["O", "8f", 0.1822, 0.0737, 0.3152], ["H", "8f", 0.0573, 0.2673, 0.2741], ["H", "8f", 0.0567, 0.1702, 0.5439], ["H", "8f", 0.1489, 0.0936, 0.6241], ["H", "8f", 0.1861, 0.117, 0.2259], ["H", "8f", 0.2226, 0.1152, 0.4157], ["Cl", "8f", 0.0576, 0.3668, 0.5935], ["Cl", "8f", 0.1416, 0.1739, 0.9634], ["Cl", "8f", 0.1909, 0.3592, 0.3004]], "relaxed_in": "r²SCAN+rVV10", "starting_structure": "a calculated one from the Materials Project"}, "ground_state": {"method": "r²SCAN+rVV10", "program": "our DFT code", "energy_above_hull_meV_per_atom": 2, "magnetic_order": "none"}, "notes_on_the_results": {"notes": ["The band edges are HSE06's, by our DFT code, 4.8 eV apart. Aligned by the mean electrostatic potential, HSE06's valence-band top lies 0.34 eV below r²SCAN+rVV10's, and its conduction-band bottom 0.26 eV above r²SCAN+rVV10's, whose gap is 4.22 eV with the supercell's settings. These values leave out spin–orbit coupling, which narrows the ground state's gap by 0.09 eV. Unless it is said below, a deep level stays put while those edges move, so its depth changes by that edge's shift.", "The defect's levels aren't settled, since at a charge of 0 a run didn't finish or didn't settle, and at a charge of +1 the whole cell rearranged. Started from the same rearrangement, the perfect supercell gains nothing that matters in PBEsol, so the rearrangement is the defect's own, and reaches too far for this cell.", "The study goes on without counting those runs of the defect, so none of the numbers below is settled. As the Fermi level rises through the gap, the defect's charge goes from 0 to −1. (0/−1) lies 1.48 eV above the valence-band top and 3.35 eV below the conduction-band bottom: its hole traps itself on a single Sn (one with 3 Cl neighbours). That comes from the closed shell's own orbital, counted from the band edge, which avoids the self-interaction that spreads such a carrier. This level moves with that edge, so HSE06's shift is no part of its depth. In our tests a carrier that spreads this far over its neighbours came out 0.2 to 0.3 eV too deep in a cell of the usual size. A missing state could only deepen the acceptor level.", "At a charge of −1, it has 4 O at 1.93 to 2.03 Å, where Sr had 7 O at 2.50 to 2.71 Å and 2 Cl at 3.03 Å (of which 3 O are now 3.21 to 3.53 Å away and 2 Cl are now 3.38 to 4.23 Å away), and lies 1.2 Å off the site, and one H atom has moved 1.6 Å towards the defect's site. At a charge of 0 the defect has the trapped hole. 45% of its orbital is on one Sn, with 47% in all on four Cl nearby. The Sn's 3 bonds to Cl, of 2.58 to 2.61 Å, shorten by between 0.03 and 0.11 Å. The Sn moves 0.29 Å relative to those neighbours.", "Formation energy, not settled: 0.29 eV with the Fermi level in mid-gap (1.23 eV at the valence-band top and −2.12 eV at the conduction-band bottom), with chemical potentials, counted from the elements at 0 K, of −2.87 eV for Li and −6.07 eV for Sr, in equilibrium with solid SnCl₂ from the Materials Project, solid SnCl₂·2H₂O from the Materials Project, solid SrCl₂·2H₂O from the Materials Project, solid SnO₂ from the Materials Project, solid LiCl·H₂O from the Materials Project and solid SnCl₄·5H₂O from the Materials Project. By these energies the crystal can't form from Cl₂, H₂ and O₂ at 1000 K and 1 bar (−1.20 eV for Cl, −0.71 eV for H and −1.10 eV for O), so, of the growths that its competing phases allow, the one that needs the least of those gases is taken, whether or not it is the best. Where the energy is below zero, the defect would form until it had moved the Fermi level. These energies put the crystal 2 meV per atom above its competing phases of other formulas, which is within the functional's error, so it is taken as level with them, which narrows the chemical potentials' range or fixes them.", "At a charge of 0 the defect can capture an electron from the conduction-band bottom, which frees 3.35 eV. Its luminescence isn't settled, since its levels aren't, so these numbers are only for information. The atoms then move, by 7.1 amu^½ Å in mass-weighted distance, and give 1.36 eV to phonons, so the emission peaks at 1.99 eV. Of that relaxation, 0.33 eV is the correction for the cell's size, mostly for the ions' polarisation beyond it. The motion and its forces are only those within the cell. By the forces that set off that motion, the phonons' mean energy is 43 meV, and so the Huang–Rhys factor is 32. That makes the band 0.57 eV wide at half its height in the cold, and 0.69 eV at 300 K. The two states' parabolas cross 0.73 eV up, which is the classical barrier to capture without light. Any error in HSE06's gap passes into these energies.", "At a charge of +1 and 0 at least one starting structure didn't settle, or rearranged the whole cell, and is left out.", "These further numbers aren't settled. Another state at a charge of +1 isn't counted, since the whole cell rearranged. If it is counted, then by r²SCAN+rVV10's own states, at +1, 0 and −1, without the trapped one, (+1/−1) lies 1.52 eV above the valence-band top."]}, "run_times": {"this_property": ["Our DFT code, r²SCAN single point, 2 runs (48 atoms): 11 s (18 k-points) and 36 s (75 k-points) on 16 vCPUs.", "Our DFT code, r²SCAN single point with band energies, 3 runs (48 atoms, 18 k-points): from 26 s (bands at 45 k-points) to 37 s (bands at 75 k-points) on 16 vCPUs (AMD EPYC), summing to 93 s.", "Our DFT code, HSE06 single point with band energies (48 atoms, 12 k-points, bands at 4 k-points): 3.1 min on 32 vCPUs (AMD EPYC).", "Our DFT code, r²SCAN single point with band energies (48 atoms, 36 k-points, bands at 4 k-points): 13 s on 16 vCPUs (AMD EPYC).", "Our DFT code, r²SCAN DFPT Γ-point phonons, permittivity and Born charges with their ground state (48 atoms, 18 k-points, further k-points of its own for the field's response): 2.3 min on 16 vCPUs (AMD EPYC).", "pydefect, finite-size charge corrections, 20 runs: 2 to 4 s each on 4 vCPUs, summing to 50 s.", "Its runs, timed or not, include those on the perfect crystal, and any on an element, but not those behind its hull of competing phases."]}}